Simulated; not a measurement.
{"material": "amorphous In₆₀Al₂₂Sn₁₈ oxide", "family": "amorphous oxide semiconductors", "design": {"base": "In", "second": "Sn", "second_percent": 18, "third": "Al", "third_percent": 22, "fourth": null, "fourth_percent": 0}, "nominal_atomic_percent": {"Al": 8.49, "In": 23.17, "O": 61.39, "Sn": 6.95}, "method": "One cell of this glass, which learned potentials quenched from the melt and DFT then relaxed. One cell's values scatter about the glass's. Springs kept the hot anions from pairing. So fast a quench leaves more disorder than a real glass has, and the composition may really crystallise or unmix. VASP then calculated the cells in r²SCAN+rVV10 at one k-point, without spin. A cell counts as relaxed if no force is over 0.15 eV/Å. A learned potential proposes how the ions follow a strain or a field, and directions in which it slides are pinned. That can leave one cell's modulus a fifth too high. The moduli are Voigt's averages, an upper bound. Neighbours are counted within 1.32 times the cation's usual distance to its three nearest anions, and their means are over the cations. The mean bond length averages each kind of bond's median. The formation energy is from the elements' crystals and molecules, whose runs had their own cutoff and k-meshes, with no correction. The electrons' responses are plain r²SCAN's. ε∞ is from our DFT code, by perturbation theory on a 3×3×3 mesh, with the cells as VASP had relaxed them. The ions' part of κ is VASP's, with Born charges from a finite field at one k-point. The spectrum is VASP's, of independent electrons on a 3×3×3 mesh, with the empty bands raised by HSE06's shift. Tauc's line is fitted where α is 30,000 to 200,000 per cm, and no gap is given where it ends well below the cells' lowest transitions. The index is at 633 nm, from our DFT code's ε∞, with that spectrum's dispersion.", "check_against_measurements": {"summary": "Against measurements on dense films and bulk glasses of oxides and oxynitrides, this method's mean error, and its root-mean-square error in a change, were: density 1% low and 5% (45 cases); Young's modulus 18% low and 21% (29 cases); index 1% high and 3% (34 cases); dielectric constant κ 3% low and 37% (76 cases); Tauc gap 13% low and 23% (31 cases, and 1 with no value). Over amorphous materials of all sorts, they were 1% high and 2% for 50 bond lengths, and 1% high and 13% for 53 coordination numbers. No formation energy or thermal conductivity was compared. Those cases had ε∞ from VASP's finite field at one k-point, so the index and κ with our DFT code's ε∞ haven't been compared with measurements.", "properties": {"density": {"bar": "met", "least_change_taken_as_resolved": "12%"}, "Young's modulus": {"bar": "missed, with an error in a change of 21% (23% among films), against a bar of 11% and 64% for predicting no change", "least_change_taken_as_resolved": "26%"}, "refractive index": {"bar": "missed, with an error in a change of 4.1% among films, against a bar of 3.5% and 19% for predicting no change", "least_change_taken_as_resolved": "7%"}, "dielectric constant κ": {"bar": "missed, with an error in a change of 37% (45% among films), against a bar of 15% and 90% for predicting no change", "least_change_taken_as_resolved": "57%"}, "mean bond length": {"bar": "missed, with an error in a change of 2.7% among films, against a bar of 2% and 22% for predicting no change", "least_change_taken_as_resolved": "4%"}, "mean coordination number": {"bar": "missed, with an error in a change of 13% (15% among films), against a bar of 10% and 69% for predicting no change", "least_change_taken_as_resolved": "17%"}}}, "atoms_in_the_cell": {"Al": 9, "In": 23, "O": 62, "Sn": 7}, "density_g_per_cm3": 6.321, "youngs_modulus_gpa": 114.249, "mean_coordination": 5.59, "mean_bond_length_angstrom": 2.085, "formation_energy_ev_per_atom": -2.121, "static_dielectric_constant": 15.95, "refractive_index": 2.082, "bulk_modulus_gpa": 112.631, "shear_modulus_gpa": 42.92, "electronic_dielectric_constant": 4.136, "hse06_gap_between_levels_at_gamma_ev": 2.218, "failures": [], "structure_from_the_learned_potential": {"cubic_cell_side_angstrom": 10.755, "positions_angstrom": {"Al": [[4.218, 0.728, 0.299], [5.198, 7.293, 6.151], [8.071, 2.428, 5.619], [0.184, 9.246, 9.026], [9.15, 2.244, 0.907], [1.868, 2.15, 1.187], [7.258, 0.162, 10.001], [5.373, 9.844, 2.918], [9.749, 5.231, 5.683]], "In": [[4.094, 9.662, 8.037], [5.252, 3.949, 5.019], [9.386, 2.482, 8.568], [0.655, 10.385, 1.75], [0.052, 2.673, 3.966], [3.108, 1.361, 3.98], [0.295, 7.669, 3.547], [7.131, 10.536, 6.379], [5.445, 2.263, 8.266], [5.024, 8.191, 0.075], [8.053, 7.75, 4.886], [0.214, 0.054, 6.069], [8.373, 4.908, 2.934], [1.666, 7.534, 0.449], [6.128, 2.177, 2.198], [4.01, 6.006, 8.535], [7.248, 4.891, 7.4], [7.254, 4.787, 10.503], [7.412, 8.225, 8.588], [9.975, 6.215, 8.526], [3.134, 8.498, 4.122], [8.224, 7.902, 1.276], [2.163, 4.968, 3.563]], "O": [[9.639, 9.069, 2.449], [8.942, 5.944, 0.989], [9.956, 3.638, 2.22], [3.405, 2.74, 7.83], [5.701, 1.068, 9.994], [8.942, 9.606, 5.387], [9.599, 3.616, 10.376], [3.4, 6.557, 10.567], [9.42, 4.445, 7.403], [10.484, 0.588, 3.882], [0.767, 2.836, 8.063], [5.3, 5.652, 6.834], [5.311, 0.437, 7.146], [0.52, 6.127, 10.078], [6.305, 4.669, 3.41], [2.277, 5.586, 7.463], [3.847, 5.354, 2.296], [5.335, 0.267, 1.66], [6.172, 6.448, 0.735], [7.495, 3.453, 1.288], [7.428, 1.089, 4.711], [7.215, 3.356, 8.859], [1.102, 9.009, 5.282], [6.614, 8.344, 6.425], [4.744, 8.319, 2.172], [3.917, 9.828, 10.217], [0.157, 0.12, 8.296], [9.501, 8.263, 8.811], [1.005, 6.069, 2.036], [1.52, 8.268, 8.389], [8.945, 3.635, 4.707], [7.531, 10.26, 8.392], [0.613, 4.374, 5.238], [8.612, 1.244, 10.215], [3.652, 8.08, 6.557], [4.947, 4.499, 9.682], [3.262, 4.108, 5.155], [4.967, 2.215, 3.907], [1.878, 2.973, 2.904], [5.23, 7.836, 8.726], [9.1, 1.52, 6.71], [6.97, 9.46, 3.496], [10.532, 6.674, 6.561], [1.769, 8.642, 2.412], [2.608, 1.366, 10.371], [2.522, 0.651, 2.037], [0.144, 1.539, 1.051], [4.275, 2.619, 1.066], [1.543, 1.78, 5.456], [2.548, 10.733, 7.255], [7.465, 6.981, 3.014], [1.818, 3.83, 0.417], [2.016, 6.779, 4.612], [8.194, 1.176, 2.081], [9.716, 6.249, 4.082], [6.593, 3.112, 6.351], [0.583, 9.24, 10.746], [7.993, 5.921, 5.808], [4.179, 10.221, 4.18], [7.789, 6.19, 8.993], [4.87, 7.098, 4.456], [7.13, 9.161, 10.75]], "Sn": [[3.721, 4.473, 0.499], [1.939, 1.304, 8.534], [10.753, 4.833, 0.736], [1.975, 3.683, 6.63], [1.635, 7.412, 6.605], [8.596, 10.637, 3.535], [5.532, 6.435, 2.696]]}}, "structure_relaxed_by_dft": {"cubic_cell_side_angstrom": 10.733, "positions_angstrom": {"Al": [[4.206, 0.716, 0.316], [5.184, 7.276, 6.141], [8.06, 2.429, 5.607], [0.171, 9.242, 9.025], [9.141, 2.239, 0.907], [1.879, 2.15, 1.179], [7.24, 0.158, 9.973], [5.366, 9.825, 2.921], [9.719, 5.223, 5.665]], "In": [[4.084, 9.646, 8.028], [5.232, 3.956, 5.033], [9.369, 2.461, 8.553], [0.659, 10.371, 1.769], [0.05, 2.664, 3.95], [3.102, 1.36, 3.982], [0.291, 7.651, 3.537], [7.091, 10.516, 6.346], [5.426, 2.266, 8.256], [5.019, 8.162, 0.072], [8.03, 7.735, 4.86], [0.199, 0.052, 6.061], [8.352, 4.896, 2.919], [1.673, 7.529, 0.442], [6.119, 2.181, 2.217], [3.988, 5.992, 8.509], [7.234, 4.875, 7.39], [7.245, 4.761, 10.48], [7.397, 8.209, 8.557], [9.953, 6.194, 8.514], [3.126, 8.477, 4.11], [8.243, 7.881, 1.236], [2.159, 4.96, 3.555]], "O": [[9.611, 9.044, 2.446], [8.934, 5.929, 0.964], [9.941, 3.627, 2.21], [3.392, 2.736, 7.798], [5.675, 1.043, 9.963], [8.932, 9.59, 5.382], [9.586, 3.606, 10.349], [3.396, 6.54, 10.538], [9.401, 4.429, 7.375], [10.483, 0.571, 3.844], [0.76, 2.842, 8.065], [5.283, 5.63, 6.815], [5.286, 0.442, 7.132], [0.538, 6.116, 10.05], [6.29, 4.657, 3.413], [2.252, 5.579, 7.446], [3.843, 5.342, 2.292], [5.341, 0.271, 1.665], [6.14, 6.4, 0.723], [7.488, 3.441, 1.297], [7.42, 1.098, 4.687], [7.211, 3.332, 8.849], [1.097, 9.0, 5.27], [6.598, 8.328, 6.405], [4.742, 8.304, 2.169], [3.891, 9.793, 10.211], [0.143, 0.137, 8.297], [9.474, 8.242, 8.825], [1.003, 6.062, 2.031], [1.505, 8.259, 8.385], [8.923, 3.636, 4.689], [7.523, 10.248, 8.356], [0.602, 4.374, 5.222], [8.599, 1.229, 10.2], [3.637, 8.054, 6.553], [4.927, 4.463, 9.627], [3.244, 4.1, 5.15], [4.955, 2.219, 3.924], [1.88, 2.964, 2.893], [5.224, 7.817, 8.701], [9.11, 1.516, 6.674], [6.949, 9.442, 3.534], [10.49, 6.678, 6.545], [1.774, 8.629, 2.406], [2.616, 1.368, 10.346], [2.538, 0.65, 2.026], [0.155, 1.539, 1.043], [4.28, 2.618, 1.071], [1.522, 1.777, 5.452], [2.528, 10.699, 7.24], [7.451, 6.982, 2.975], [1.827, 3.823, 0.407], [2.006, 6.766, 4.609], [8.186, 1.172, 2.079], [9.68, 6.238, 4.067], [6.584, 3.095, 6.346], [0.569, 9.229, 0.01], [7.96, 5.909, 5.787], [4.169, 10.202, 4.177], [7.767, 6.176, 8.975], [4.859, 7.079, 4.448], [7.116, 9.141, 10.723]], "Sn": [[3.73, 4.466, 0.493], [1.935, 1.304, 8.516], [0.012, 4.821, 0.728], [1.952, 3.681, 6.621], [1.619, 7.408, 6.595], [8.585, 10.61, 3.526], [5.524, 6.421, 2.688]]}}, "run_times": ["r²SCAN response to a field in our DFT code, 4 runs (101 atoms): 25 to 35 s each on one H100."]}